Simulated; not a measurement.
{"formula": "Tl2MgMnO6", "space_group": "R3", "property": "magnetocrystalline anisotropy and orbital moments", "method": {"name": "r²SCAN with spin–orbit coupling, in the projected form, by second variation", "program": "dft", "known_error": "On insulators with first-row d³ or high-spin d⁵ ions in our tests, it missed the measured anisotropy by up to 0.35 meV per magnetic atom. On eight of those in the DFT code, second variation missed by up to 0.13 meV, which was half of that crystal's measured value, and gave the wrong sign for one with a tiny anisotropy. r²SCAN has no unique form for spins that can tilt. On 60 random magnets with small cells, in the DFT code but with older PAW data and coarser k-meshes, the spin–orbit part in its multicollinear form, which we trust less, differed from the projected form's by a median of 21%, and had the other sign for 6. In the projected form, second variation came within 10% of self-consistent runs for 56 of the 58 of those that had both."}, "notes": ["These values belong to the calculated collinear order, which may well not be the real one, and another order would have others.", "With so heavy an element, second variation can be a third off a self-consistent result.", "The anisotropy is for 0 K, and includes the dipolar energy. We haven't tested the orbital moments against measurements.", "The remaining notes are on the crystal's structure and ground state.", "r²SCAN can choose the wrong magnetic order, or give one to a crystal that really has none."], "caution": "Some of these results are doubtful; see the notes after them.", "structure": {"cell": {"a": 5.367, "c": 13.566}, "sites": [["Tl", "3a", 0, 0, 0], ["Tl", "3a", 0, 0, 0.4994], ["Mg", "3a", 0, 0, 0.233], ["Mn", "3a", 0, 0, 0.7295], ["O", "9b", 0.0098, 0.6055, 0.4713], ["O", "9b", 0.0777, 0.3609, 0.3102]], "relaxed_in": "r²SCAN", "starting_structure": "a calculated one from the Alexandria database"}, "values": {"anisotropy_constant_MJ_per_m3": 0.05, "anisotropy_energy_meV_per_magnetic_atom": 0.035, "easy_axis": "[−0.57 −0.25 1]", "hard_axis": "[1 0.41 0.07]", "direction_is_clear_of_the_known_error": false, "orbital_moments_μB": {"spins along [−0.57 −0.25 1]": {"Mn": -0.019}, "spins along [0.11 1 0]": {"Mn": -0.014}}}, "ground_state": {"method": "r²SCAN", "program": "dft", "energy_above_hull_meV_per_atom": 33, "magnetic_order": "antiferromagnetic"}, "notes_on_the_results": {"notes": ["In the calculated order, spins are opposed in 2/3 of the Mn–Mn pairs at 5.37 Å and in 2/3 at 5.48 Å. The real crystal's pattern can be another.", "Spin–orbit coupling is added to the collinear state by second variation. In r²SCAN the spin moments within atomic spheres are Mn ±2.49 μB. Without spin–orbit coupling, and on a rough k-mesh, the gap is about 1.5 eV.", "The easiest direction comes out as [−0.57 −0.25 1]. Spins along [0.11 1 0] cost 0.0349 meV per magnetic atom more, and along [1 0.41 0.07], the hardest, 0.0441. The barrier between the first two is K = 0.050 MJ/m³. K is less than semilocal functionals usually miss by in an insulator, so which direction is easier isn't settled. The order has less symmetry than the crystal, and this is for the domain whose spins are reversed by the shortest step along [110] and kept by that along b.", "In meV per magnetic atom, the energy along [0.11 1 0] less that along [−0.57 −0.25 1] is made of +0.043 from spin–orbit coupling in second variation and −0.008 from the dipolar fields between the atoms (without a sample's shape). Half the change in each element's spin–orbit energy is Tl +0.020, Mg +0.000, Mn +0.022, O +0.001. That splits what two elements cause together equally between them, and would add up to the first part if second order were exact.", "Orbital moments are means over a site's atoms, projected on orthogonalised (Löwdin) atomic orbitals, in second variation, and positive where parallel to the atom's spin.", "The dipolar part is summed over the spin density of the run without spin–orbit coupling. It leaves out each atom's field on itself, taking an atom to be all the points that lie nearest to it. With touching spheres as the atoms, it would be −0.007 meV per magnetic atom, in place of −0.008.", "In its projected form, r²SCAN sees the spin density only along the direction that is being tested, so a tilt of the spins away from that direction has no exchange field.", "The finest k-mesh has 384 points, with a smearing of 0.05 eV. The directions are compared by their free energies at that smearing. The PAW data and the cutoff, of 594 eV, are the defaults of the DFT code.", "The remaining notes are on the crystal's structure and ground state.", "Without a U, the gap in r²SCAN of a compound with moments on an open d shell can be several times too narrow."]}, "run_times": {"this_property": ["r²SCAN single point (20 atoms, 48 k-points, spin-polarised): 64 s on 4 vCPUs (Intel Xeon).", "NumPy and SciPy, dipolar sum over the spin density: 19 s on 4 vCPUs (Intel Xeon).", "r²SCAN single point with force-theorem magnetic anisotropy, continued from the converged state, 2 runs (20 atoms, 48 k-points, spin-polarised): 2.9 min and 13 min (384-point k-mesh for the non-self-consistent bands) on 4 vCPUs (Intel Xeon).", "Together these used 68 vCPU-minutes."]}}